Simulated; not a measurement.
{"formula": "AgNbO3", "space_group": "Pbcm", "property": "the gap and the moments in a hybrid functional", "method": {"name": "a hybrid functional, starting from the crystal as relaxed in r²SCAN", "program": "dft", "settings": {"hybrid": "r2SCAN0"}, "run_in": "r²SCAN0", "as_run": ["The DFT code calculated the crystal as relaxed in r²SCAN, with no atom moved, in r²SCAN0, which has 25% exact exchange at every range, with the rest of exchange and correlation from r²SCAN."], "in_general": "Bands and any moments are made self-consistent in the hybrid from the ground state's magnetic order, with atoms held and without spin–orbit coupling. The less a crystal screens, the more exact exchange it needs. In our tests against 125 nonmagnetic solids' measured gaps, HSE06 was mostly nearer where PBE0 gave under 5 eV, which averaged 0.5 too wide. PBE0 was nearer above. Beyond 6.5 eV both fell short. The DFT code gives the levels and the moments, and our own scripts find the band edges among them."}, "notes": ["The DFT code calculated the crystal as relaxed in r²SCAN, with no atom moved, in r²SCAN0, which has 25% exact exchange at every range, with the rest of exchange and correlation from r²SCAN."], "structure": {"cell": {"a": 5.575, "b": 5.639, "c": 15.579}, "sites": [["Ag", "4c", 0.2414, 0.25, 0], ["Ag", "4d", 0.2377, 0.2201, 0.25], ["Nb", "8e", 0.2565, 0.7182, 0.125], ["O", "4c", 0.8088, 0.25, 0], ["O", "4d", 0.3052, 0.7714, 0.25], ["O", "8e", 0.0415, 0.034, 0.6398], ["O", "8e", 0.461, 0.0413, 0.1102]], "relaxed_in": "r²SCAN", "starting_structure": "a measured one from the Crystallography Open Database"}, "values": {"band_gap_by_r²SCAN0_in_eV": 4.18}, "notes_on_the_results": {"notes": ["Band gap (r²SCAN0): 4.18 eV, indirect, from a point near k = (0.45, 0.15, 0) to the zone-boundary point k = (0.5, 0.5, 0). The least direct gap is 4.23 eV, at a point near k = (0.5, 0.47, 0). r²SCAN's own gap is 2.09 eV, and its least direct gap is 2.13 eV. Here k is in the reciprocal axes of the conventional cell."]}, "run_times": {"this_calculation": ["r²SCAN0 single point with band energies (40 atoms, 18 k-points, bands at 11 k-points): 5.1 min on 16 vCPUs (Intel Xeon)."]}}